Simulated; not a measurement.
{"series": "Ions by the loss of NH2 from BF₃₋ₙ(NH2)ₙ, in the gas", "what_changes": "the number of F ligands that NH2 replaces, n", "about": "These values are gathered from the members' own records, and the series may have further members that aren't given here. A pair of members is compared in the methods that have both. The methods disagree on it if two put it in opposite orders, each by more than any stated margin, and it's otherwise too close to tell if one is within that margin. Signs are counted likewise. A percentage is null where the mean size is within the margin. Agreement between methods doesn't show that they're right.", "quantities": [{"quantity": "the threshold at 0 K of dissociative attachment, with the electron on what is lost, in eV", "methods_and_checks": ["A threshold is the least energy that an electron has to bring for the parts at rest, with no barrier or resonance calculated, and a negative one means that the step gives out energy. Single points in PySCF, in a triple-zeta basis with diffuse functions (quadruple zeta for CCSD(T)), on ωB97X-D3(BJ) structures, with a shared spin–orbit shift and, unless the value is vertical, zero-point energy. A member may never have been made. Each ion has the lowest form that any start reached. Other isomers weren't searched for, and may lie lower. Thresholds of attachment aren't checked against measurements."], "members": [{"member": "e⁻ + BF2(NH2) → BF2 + NH2⁻", "ωB97M-V": 5.23, "PBE0-D3(BJ)": 5.15, "r²SCAN-D4": 5.0, "B2GP-PLYP-D3(BJ)": 5.12, "CCSD(T)": 5.08}, {"member": "e⁻ + BF(NH2)2 → BF(NH2) + NH2⁻", "ωB97M-V": 4.97, "PBE0-D3(BJ)": 4.88, "r²SCAN-D4": 4.71, "B2GP-PLYP-D3(BJ)": 4.86, "CCSD(T)": 4.82}, {"member": "e⁻ + B(NH2)3 → B(NH2)2 + NH2⁻", "ωB97M-V": 4.75, "PBE0-D3(BJ)": 4.65, "r²SCAN-D4": 4.48, "B2GP-PLYP-D3(BJ)": 4.64, "CCSD(T)": 4.61}], "agreement": {"margin": 0.05, "all methods": {"on_each_member's_sign": {"agree": 3, "disagree": 0}, "on_each_pair's_order": {"agree": 3, "disagree": 0}}, "PBE0-D3(BJ) against ωB97M-V": {"on_each_member's_sign": {"agree": 3, "disagree": 0}, "on_each_pair's_order": {"agree": 3, "disagree": 0}, "mean_difference": -0.09, "mean_absolute_difference_as_percent_of_the_mean_size": 1.8, "mean_absolute_difference_in_changes_between_members_as_percent_of_their_mean_size": 4.2}, "r²SCAN-D4 against ωB97M-V": {"on_each_member's_sign": {"agree": 3, "disagree": 0}, "on_each_pair's_order": {"agree": 3, "disagree": 0}, "mean_difference": -0.253, "mean_absolute_difference_as_percent_of_the_mean_size": 5.1, "mean_absolute_difference_in_changes_between_members_as_percent_of_their_mean_size": 8.3}, "B2GP-PLYP-D3(BJ) against ωB97M-V": {"on_each_member's_sign": {"agree": 3, "disagree": 0}, "on_each_pair's_order": {"agree": 3, "disagree": 0}, "mean_difference": -0.11, "mean_absolute_difference_as_percent_of_the_mean_size": 2.2, "mean_absolute_difference_in_changes_between_members_as_percent_of_their_mean_size": 0.0}, "CCSD(T) against ωB97M-V": {"on_each_member's_sign": {"agree": 3, "disagree": 0}, "on_each_pair's_order": {"agree": 3, "disagree": 0}, "mean_difference": -0.147, "mean_absolute_difference_as_percent_of_the_mean_size": 2.9, "mean_absolute_difference_in_changes_between_members_as_percent_of_their_mean_size": 2.1}}}, {"quantity": "the threshold at 0 K of dissociative ionisation, in eV", "methods_and_checks": ["A threshold is the least energy that an electron has to bring for the parts at rest, with no barrier or resonance calculated, and a negative one means that the step gives out energy. Single points in PySCF, in a triple-zeta basis with diffuse functions (quadruple zeta for CCSD(T)), on ωB97X-D3(BJ) structures, with a shared spin–orbit shift and, unless the value is vertical, zero-point energy. A member may never have been made. Each ion has the lowest form that any start reached. Other isomers weren't searched for, and may lie lower. The check that follows covers only the members that are marked as within it. On 16 measured thresholds of dissociative ionisation (of halomethanes, three hydrides and three carbonyls), ωB97M-V is off by a mean of 0.25 eV (2.1%), which passes the limit of 3% that was set beforehand, as do its trends."], "members": [{"member": "e⁻ + BF(NH2)2 → BF(NH2)⁺ + NH2 + 2 e⁻", "ωB97M-V": 12.68, "PBE0-D3(BJ)": 12.7, "r²SCAN-D4": 12.59, "B2GP-PLYP-D3(BJ)": 12.67, "CCSD(T)": 12.74}, {"member": "e⁻ + B(NH2)3 → B(NH2)2⁺ + NH2 + 2 e⁻", "ωB97M-V": 11.07, "PBE0-D3(BJ)": 11.08, "r²SCAN-D4": 10.96, "B2GP-PLYP-D3(BJ)": 11.06, "CCSD(T)": 11.16}], "agreement": {"margin": 0.05, "all methods": {"on_each_member's_sign": {"agree": 2, "disagree": 0}, "on_each_pair's_order": {"agree": 1, "disagree": 0}}, "PBE0-D3(BJ) against ωB97M-V": {"on_each_member's_sign": {"agree": 2, "disagree": 0}, "on_each_pair's_order": {"agree": 1, "disagree": 0}, "mean_difference": 0.015, "mean_absolute_difference_as_percent_of_the_mean_size": 0.1, "mean_absolute_difference_in_changes_between_members_as_percent_of_their_mean_size": 0.6}, "r²SCAN-D4 against ωB97M-V": {"on_each_member's_sign": {"agree": 2, "disagree": 0}, "on_each_pair's_order": {"agree": 1, "disagree": 0}, "mean_difference": -0.1, "mean_absolute_difference_as_percent_of_the_mean_size": 0.8, "mean_absolute_difference_in_changes_between_members_as_percent_of_their_mean_size": 1.2}, "B2GP-PLYP-D3(BJ) against ωB97M-V": {"on_each_member's_sign": {"agree": 2, "disagree": 0}, "on_each_pair's_order": {"agree": 1, "disagree": 0}, "mean_difference": -0.01, "mean_absolute_difference_as_percent_of_the_mean_size": 0.1, "mean_absolute_difference_in_changes_between_members_as_percent_of_their_mean_size": 0.0}, "CCSD(T) against ωB97M-V": {"on_each_member's_sign": {"agree": 2, "disagree": 0}, "on_each_pair's_order": {"agree": 1, "disagree": 0}, "mean_difference": 0.075, "mean_absolute_difference_as_percent_of_the_mean_size": 0.6, "mean_absolute_difference_in_changes_between_members_as_percent_of_their_mean_size": 1.9}}}, {"quantity": "the threshold at 0 K of dissociative attachment, with the electron on what remains, in eV", "methods_and_checks": ["A threshold is the least energy that an electron has to bring for the parts at rest, with no barrier or resonance calculated, and a negative one means that the step gives out energy. Single points in PySCF, in a triple-zeta basis with diffuse functions (quadruple zeta for CCSD(T)), on ωB97X-D3(BJ) structures, with a shared spin–orbit shift and, unless the value is vertical, zero-point energy. A member may never have been made. Each ion has the lowest form that any start reached. Other isomers weren't searched for, and may lie lower. Thresholds of attachment aren't checked against measurements."], "members": [{"member": "e⁻ + BF(NH2)2 → BF(NH2)⁻ + NH2", "ωB97M-V": 5.15, "PBE0-D3(BJ)": 5.15, "r²SCAN-D4": 5.03, "B2GP-PLYP-D3(BJ)": 5.18, "CCSD(T)": 5.07}, {"member": "e⁻ + B(NH2)3 → B(NH2)2⁻ + NH2", "ωB97M-V": 5.37, "PBE0-D3(BJ)": 5.29, "r²SCAN-D4": 5.14, "B2GP-PLYP-D3(BJ)": 5.31, "CCSD(T)": 5.17}], "agreement": {"margin": 0.05, "all methods": {"on_each_member's_sign": {"agree": 2, "disagree": 0}, "on_each_pair's_order": {"agree": 1, "disagree": 0}}, "PBE0-D3(BJ) against ωB97M-V": {"on_each_member's_sign": {"agree": 2, "disagree": 0}, "on_each_pair's_order": {"agree": 1, "disagree": 0}, "mean_difference": -0.04, "mean_absolute_difference_as_percent_of_the_mean_size": 0.8, "mean_absolute_difference_in_changes_between_members_as_percent_of_their_mean_size": 36.4}, "r²SCAN-D4 against ωB97M-V": {"on_each_member's_sign": {"agree": 2, "disagree": 0}, "on_each_pair's_order": {"agree": 1, "disagree": 0}, "mean_difference": -0.175, "mean_absolute_difference_as_percent_of_the_mean_size": 3.3, "mean_absolute_difference_in_changes_between_members_as_percent_of_their_mean_size": 50.0}, "B2GP-PLYP-D3(BJ) against ωB97M-V": {"on_each_member's_sign": {"agree": 2, "disagree": 0}, "on_each_pair's_order": {"agree": 1, "disagree": 0}, "mean_difference": -0.015, "mean_absolute_difference_as_percent_of_the_mean_size": 0.9, "mean_absolute_difference_in_changes_between_members_as_percent_of_their_mean_size": 40.9}, "CCSD(T) against ωB97M-V": {"on_each_member's_sign": {"agree": 2, "disagree": 0}, "on_each_pair's_order": {"agree": 1, "disagree": 0}, "mean_difference": -0.14, "mean_absolute_difference_as_percent_of_the_mean_size": 2.7, "mean_absolute_difference_in_changes_between_members_as_percent_of_their_mean_size": 54.5}}}]}